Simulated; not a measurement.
{"formula": "Ba3SeS2", "space_group": "C2/c", "property": "electric field gradients and quadrupole couplings", "method": {"name": "r²SCAN+rVV10", "program": "dft", "known_error": "In our tests on 74 crystals, 83 quadrupole couplings of various elements lay typically 10% from the measured ones, and within 25% four times in five, though small ones can be far off."}, "notes": ["The gradients are for atoms at rest. Vzz is the tensor's principal value of largest size. A coupling is the size of eQVzz/h, for the isotope's tabulated quadrupole moment Q (Stone, IAEA, INDC(NDS)-0833, 2021). A site's number counts its element's sites in the structure's order.", "The remaining notes are on the crystal's structure and ground state.", "The gap in r²SCAN+rVV10 is typically 20 to 30% too narrow, by our tests."], "caution": "Some of these results are doubtful; see the notes after them.", "values": {"sites": {"Ba1": {"Vzz_1e21_V_per_m2": -1.59, "asymmetry": 0.19, "isotope": "137Ba", "quadrupole_coupling_size_MHz": 9.07, "highest_NQR_line_MHz": 4.56}, "Ba2": {"Vzz_1e21_V_per_m2": 0.97, "asymmetry": 0.07, "isotope": "137Ba", "quadrupole_coupling_size_MHz": 5.56, "highest_NQR_line_MHz": 2.78}, "Se": {"Vzz_1e21_V_per_m2": 0.63, "asymmetry": 0.23}, "S1": {"Vzz_1e21_V_per_m2": 0.22, "asymmetry": 0.93, "Vzz_axis": "towards a neighbouring Ba", "isotope": "33S", "quadrupole_coupling_size_MHz": 0.377, "highest_NQR_line_MHz": 0.214}, "S2": {"Vzz_1e21_V_per_m2": -0.54, "asymmetry": 0.34, "Vzz_axis": "towards a neighbouring Ba", "isotope": "33S", "quadrupole_coupling_size_MHz": 0.902, "highest_NQR_line_MHz": 0.459}}}, "structure": {"cell": {"a": 7.919, "b": 13.716, "c": 7.914, "beta": 109.45}, "sites": [["Ba", "4c", 0.25, 0.25, 0], ["Ba", "8f", 0.2422, 0.0861, 0.501], ["Se", "4e", 0, 0.582, 0.25], ["S", "4e", 0, 0.251, 0.25], ["S", "4e", 0, 0.9165, 0.25]], "relaxed_in": "r²SCAN+rVV10", "starting_structure": "a calculated one from the Alexandria database"}, "ground_state": {"method": "r²SCAN+rVV10", "program": "dft", "energy_above_hull_meV_per_atom": 6, "magnetic_order": "none"}, "notes_on_the_results": {"notes": ["By Löwdin's projections, S1's p orbital along the axis of Vzz holds 1.62 electrons, and the two across it 1.62 each on average; S2's p orbital along the axis of Vzz holds 1.62 electrons, and the two across it 1.62 each on average. These counts move charge from anions to cations, so they compare only between sites with like neighbours, and to about 0.03 electron. In our tests an imbalance of under 0.2 electron followed the gradient poorly.", "Where the asymmetry is near 1, Vzz's sign and axis say little."]}, "run_times": {"this_property": ["r²SCAN+rVV10 single point with electric field gradients (12 atoms, 96 k-points): 11 s on 16 vCPUs (AMD EPYC).", "r²SCAN+rVV10 single point (12 atoms, 96 k-points): 11 s on 16 vCPUs (AMD EPYC).", "Together these used 5.9 vCPU-minutes."]}}